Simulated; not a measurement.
{"formula": "FeIr3", "space_group": "Pm-3m", "property": "lattice thermal conductivity", "of": {"temperature_K": 600}, "method": {"name": "the phonons' Boltzmann equation with three-phonon, four-phonon and isotope scattering but none by electrons or spins, and wave-like tunnelling between branches, on forces from r²SCAN", "program": "The DFT code, phono3py 4.13 and FourPhonon 1.3, with our own scripts for the force constants", "known_error": "In our test on six metals, against the lattice's part in published calculations that have the electrons' scattering, three came within 15% and three were about 2 to 4 times too high, and four carbides and nitrides that we checked for their high values were 4 to 9 times too high."}, "notes": ["The conductivity is a mean over directions, for the perfect lattice as it is at 0 K, whether or not that survives to this temperature.", "The force constants were fitted to the forces in 54 randomly displaced supercells, without the long-range forces of Born charges, which need a gap.", "In r²SCAN the crystal has no gap, or one of under 0.1 eV. Heat that electrons carry, which is most of a good metal's, is left out, and so is their scattering of phonons. In our test, InAs, InSb and black phosphorus, whose calculated gaps are under 0.1 eV, came within 13% of their measured conductivities. Cu, TiC and θ-TaN came within 15% of the lattice's part in published calculations that have that scattering, but W was 4 times as high. Al was about 2 to 3.5 times as high as published even without it.", "The strongest bonds set the cubic forces' share, which says little of a loosely held atom.", "The carriers' medians are weighted by the heat that each mode carries, and that of the free path needn't be the product of the other two. These medians follow whichever modes still carry the heat, so more scattering can raise them.", "Branches are counted from the lowest at each wavevector.", "The phonons' mesh has 3,375 wavevectors, and a listed mode's share of the heat is that of all its equivalent wavevectors together. The modes nearest Γ also stand for the longer waves that the mesh misses, so their shares, and those of the lowest frequencies, depend on the mesh. The four-phonon rates are sampled at random, so the lifetime and share of a mode that is scattered mostly that way can be far off.", "Tunnelling between branches is in the conductivity, and is left out of the shares of the heat and of the medians. Tunnelling isn't calculated again for any figure in grains, with one isotope or without four-phonon scattering.", "The grains' walls are taken to scatter every phonon.", "The heat capacity and the diffusivity too are the vibrations' alone.", "The supercells' electrons are smeared by 0.2 eV, which weakens any anomaly that comes from the Fermi surface.", "Wavevectors q are in the reciprocal axes of the conventional cell.", "The values leave out spin–orbit coupling.", "The remaining notes are on the crystal's structure and ground state.", "A real form can lie above another if it is made at high pressure or temperature. DFT can also misrank two forms, as r²SCAN puts rutile above anatase, and hcp Co above bcc.", "r²SCAN puts the magnetic metals Cr, Fe and Co too low in energy beside many of their compounds, so one that has been made can seem unstable, most of all where that element is among its competing phases.", "r²SCAN can give a metal moments that are too large, or that the real one lacks, and can choose the wrong order."], "caution": "The crystal's structure or ground state is in some doubt; see the notes after the results.", "structure": {"cell": {"a": 3.806}, "sites": [["Fe", "1a", 0, 0, 0], ["Ir", "3c", 0, 0.5, 0.5]], "relaxed_in": "r²SCAN", "starting_structure": "a calculated one from the Materials Project"}, "values": {"conductivity_W_per_m_K": 3.9, "isotopically_pure_conductivity_W_per_m_K": 3.9, "conductivity_in_100_nm_grains_W_per_m_K": 3.0, "lattice_thermal_diffusivity_mm2_per_s": 1.3, "isochoric_heat_capacity_MJ_per_m3_K": 2.97, "heat_carriers": {"median_free_path_nm": 7.8, "median_speed_km_per_s": 2.3, "median_lifetime_ps": 3.6, "percent_of_heat_capacity_that_carries_half_the_heat": 2.4}, "frequency_below_which_heat_is_carried_cm-1": {"50%": 74, "90%": 141}, "percent_of_heat_by_frequency_cm-1": {"0 to 20": 4, "20 to 40": 23, "40 to 60": 11, "60 to 80": 15, "80 to 100": 13, "100 to 120": 12, "120 to 140": 10, "140 to 160": 9, "over 160": 3}, "percent_of_heat_by_branch": {"1": 21, "2": 21, "3": 31, "4": 6, "5": 3, "6": 8, "7 to 12": 10}, "modes_that_carry_the_most_heat": [{"branch": 3, "at": "q = (1/15, 0, 0)", "equivalent_wavevectors": 6, "frequency_cm-1": 28, "speed_km_per_s": 4.7, "lifetime_ps": 100, "percent_of_heat": 14.5}, {"branch": 3, "at": "q = (1/15, 1/15, 0)", "equivalent_wavevectors": 12, "frequency_cm-1": 43, "speed_km_per_s": 5.0, "lifetime_ps": 9.6, "percent_of_heat": 2.7}, {"branch": 1, "at": "q = (1/15, 1/15, 0)", "equivalent_wavevectors": 12, "frequency_cm-1": 18, "speed_km_per_s": 2.2, "lifetime_ps": 38, "percent_of_heat": 2.1}, {"branch": 3, "at": "q = (2/15, 1/15, 0)", "equivalent_wavevectors": 24, "frequency_cm-1": 64, "speed_km_per_s": 4.4, "lifetime_ps": 5.6, "percent_of_heat": 2.0}, {"branch": 1, "at": "q = (2/15, 1/15, 0)", "equivalent_wavevectors": 24, "frequency_cm-1": 33, "speed_km_per_s": 3.0, "lifetime_ps": 11, "percent_of_heat": 1.9}, {"branch": 3, "at": "q = (2/15, 1/15, 1/15)", "equivalent_wavevectors": 24, "frequency_cm-1": 73, "speed_km_per_s": 4.6, "lifetime_ps": 4.0, "percent_of_heat": 1.5}, {"branch": 2, "at": "q = (1/15, 1/15, 0)", "equivalent_wavevectors": 12, "frequency_cm-1": 27, "speed_km_per_s": 3.3, "lifetime_ps": 11, "percent_of_heat": 1.3}, {"branch": 1, "at": "q = (2/15, 1/15, 1/15)", "equivalent_wavevectors": 24, "frequency_cm-1": 36, "speed_km_per_s": 2.7, "lifetime_ps": 10, "percent_of_heat": 1.3}], "heat_capacity_weighted_anharmonic_linewidth_percent_of_frequency": 3.5, "cubic_forces_at_classical_thermal_displacements_percent_of_harmonic": 22, "four_phonon_percent_of_heat_carrying_phonons_scattering": 17, "tunnelling_percent_of_conductivity": 5}, "ground_state": {"method": "r²SCAN", "program": "dft", "energy_above_hull_meV_per_atom": 31, "magnetic_order": "antiferromagnetic"}, "notes_on_the_results": {"notes": ["The forces are those of its antiferromagnetic order at 0 K. Its spins then have less symmetry than the crystal, so the fit averages the force constants over their domains, and misses the harmonic forces by 4.7%. Heat that the spins carry is left out, and so is their scattering of phonons.", "The conductivity would be 24% higher without four-phonon scattering, and 2% lower in the relaxation-time approximation.", "Our own correction for the longest sound waves, which phono3py's mesh samples poorly, gives 10% of the conductivity.", "A separate calculation of its harmonic spectrum, by frozen waves, found no imaginary mode at its own wavevectors.", "The remaining notes are on the crystal's structure and ground state.", "Another structure of this formula, one from the Materials Project in space group I4/mmm, lies 16 meV per atom below the crystal.", "In its magnetic order, a distortion strains the crystal by up to 0.6%, which is averaged out in the structure that is given."]}, "run_times": {"this_property": ["Drawing of randomly displaced supercells: 1 s on 4 vCPUs (Intel Xeon).", "r²SCAN single point, 58 runs (spin-polarised): from 46 s (24 atoms, 45 k-points) to 12 min (40 atoms, 45 k-points) on 16 vCPUs, summing to 3.5 h.", "phono3py and FourPhonon, phonon Boltzmann transport with three-phonon scattering and randomly sampled four-phonon processes, after a fit of force constants to given forces (4 atoms, 3,375 three-phonon q-points): 74 s on 16 vCPUs (Intel Xeon).", "Together these used 57 vCPU-hours."]}}